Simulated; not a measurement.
{"formula": "CsC2N5", "space_group": "C2/c", "property": "orbital make-up of the electronic states", "method": {"name": "r²SCAN, with Löwdin's projections of the states", "program": "our DFT code", "known_error": "In our tests on 61 crystals, our DFT code and VASP agreed within 0.05 eV on a centre and 1 point on a share nine times in ten, but another choice of orbitals often changes a share by 10 to 60% of itself, and typically moves a centre by 0.1 eV, or by 0.3 for an early metal's d and 0.7 for a metal's p."}, "notes": ["Our DFT code projects the states on free atoms' orbitals, made orthogonal by Löwdin's method, and our own script averages over energy, so counts and shares are approximate.", "A shell's centre is the mean energy of the middle 80% of its filled states, over all its element's atoms, and its marks are the means around their 10% and 90% points. Its count includes its share of the bonds, so a formally empty shell has one too.", "Energies are from the valence-band top, and states are counted down to −12 eV, or −17 for Cs 5p. A shell may have gaps between its marks, so its centre is a mean and needn't be a level. Weight in a distant band can pull a mark far out, and the centre too.", "The shares of the highest filled and the lowest empty state are means over any states that are degenerate with them. Those within 0.3 eV can differ, since a flatter band nearby can outweigh that state.", "The rest of the states lies in shells that aren't named, such as most elements' outer s, or in no orbital, as between the atoms. Most metals' empty p shells aren't projected on, so their neighbours' counts and shares take in part of that weight.", "The empty d shell of Cs isn't projected on, so the other atoms' shares take in part of that weight.", "These states are calculated without spin–orbit coupling, which would split Cs 5p.", "The remaining notes are on the crystal's structure and ground state.", "The gap in r²SCAN is typically 20 to 30% too narrow, by our tests."], "caution": "Some of these results are doubtful; see the notes after them.", "values": {"filled_shells": {"Cs 5p": {"electrons_per_atom": 6.0, "centre_eV": -5.56, "lower_mark_eV": -5.9, "upper_mark_eV": -4.7}, "C 2p": {"electrons_per_atom": 2.5, "centre_eV": -4.91, "lower_mark_eV": -10.7, "upper_mark_eV": -0.6}, "N 2p": {"electrons_per_atom": 3.4, "centre_eV": -2.61, "lower_mark_eV": -8.3, "upper_mark_eV": -0.3}}, "shares_within_0.3_eV_of_the_valence_band_top_percent": {"N 2p": 74, "C 2p": 14, "the rest": 12}, "shares_within_0.3_eV_of_the_conduction_band_bottom_percent": {"N 2p": 63, "C 2p": 31, "the rest": 5}, "shares_of_the_highest_filled_state_percent": {"N 2p": 71, "C 2p": 28, "the rest": 1}, "shares_of_the_lowest_empty_state_percent": {"N 2p": 62, "C 2p": 32, "the rest": 6}}, "structure": {"cell": {"a": 8.424, "b": 11.095, "c": 6.908, "beta": 120.76}, "sites": [["Cs", "4e", 0, 0.1122, 0.25], ["C", "4e", 0, 0.5779, 0.25], ["C", "4e", 0, 0.7052, 0.25], ["N", "4e", 0, 0.8095, 0.25], ["N", "8f", 0.0871, 0.3981, 0.2758], ["N", "8f", 0.147, 0.4894, 0.7937]], "relaxed_in": "r²SCAN", "starting_structure": "a measured one from the Crystallography Open Database"}, "ground_state": {"method": "r²SCAN", "program": "our DFT code", "energy_above_hull_meV_per_atom": 246, "magnetic_order": "none"}, "notes_on_the_results": {"notes": ["What a shell has below the lowest energy that is counted, as in the 2s bands of N, O and F, is left out, so its count can be short. That limit may run through a band here, so the marks and centres of C 2p may depend on it.", "The highest energy at which Cs 5p holds most of the states is −5.13 eV, with no empty range between that and the next filled states."]}, "run_times": {"this_property": ["Our DFT code, r²SCAN single point with density of states (16 atoms, 80 k-points, 810-point k-mesh for the density of states): 21 s on 16 vCPUs (AMD EPYC)."]}}